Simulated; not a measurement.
{"formula": "LaYH2Cl4", "space_group": "P-6m2", "property": "band gap", "method": {"name": "HSE06, without phonons or spin–orbit coupling, but for the values that name the coupling", "program": "dft"}, "notes": ["HSE06's band edges were sought on its k-mesh, at points where the ground state's bands lie at or near their edges, and where its own levels pointed to a narrower gap. So a place that symmetry doesn't fix is usually taken from those bands, and is only rough.", "Coordinates of k are in the reciprocal axes of the conventional cell."], "values": {"band_gap_eV": 5.25, "gap_type": "indirect, but nearly direct", "valence_top_at": "near k = (0.09, 0.03, 0.5)", "conduction_bottom_at": "Γ", "least_direct_gap_eV": 5.27, "least_direct_gap_at": "Γ", "band_gap_with_spin_orbit_eV": 5.26}, "structure": {"cell": {"a": 3.884, "c": 12.918}, "sites": [["La", "1a", 0, 0, 0], ["Y", "1b", 0, 0, 0.5], ["H", "1c", "1/3", "2/3", 0], ["H", "1f", "2/3", "1/3", 0.5], ["Cl", "2h", "1/3", "2/3", 0.3682], ["Cl", "2i", "2/3", "1/3", 0.1422]], "relaxed_in": "r²SCAN+rVV10", "starting_structure": "a calculated one from the Open Quantum Materials Database"}, "ground_state": {"method": "r²SCAN+rVV10", "program": "dft", "energy_above_hull_meV_per_atom": 44, "band_gap_eV": 4.34, "magnetic_order": "none"}, "notes_on_the_results": {"notes": ["The gap with spin–orbit coupling is HSE06's, plus the 0.01 eV that the coupling adds to the gap in r²SCAN on this structure."], "on_the_method": {"known_error": "In our tests on ten ionic halides to which it gave 4 to 6 eV, HSE06 was 1.1 to 2.6 eV narrower than the measured band gap."}}, "run_times": {"this_property": ["HSE06 single point with band energies (8 atoms, 50 k-points, bands at 5 k-points): 19 s on 16 vCPUs (Intel Xeon).", "r²SCAN single point, 2 runs (8 atoms): 7 s (300 k-points) and 8 s (72 k-points) on 4 vCPUs (Intel Xeon).", "r²SCAN single point with band energies, 2 runs (8 atoms, 72 k-points): 6 s (bands at 13 k-points) and 17 s (bands at 64 k-points) on 4 vCPUs (Intel Xeon).", "r²SCAN+SOC single point with band energies (8 atoms, 72 k-points, with a search for the band edges over many further k-points): 10 s on 16 vCPUs (Intel Xeon).", "Together these used 10 vCPU-minutes.", "Of these, the runs added for a study of the band edges with spin–orbit coupling (methods run: r²SCAN, r²SCAN+SOC) used 5.2 vCPU-minutes.", "A calculation may also rest on runs that weren't added for it."]}}